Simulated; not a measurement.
{"formula": "Cs3SrPu2O9", "space_group": "Cm", "property": "orbital make-up of the electronic states", "method": {"name": "r²SCAN+U (U = 1 eV on Pu), with Löwdin's projections of the states", "program": "dft", "known_error": "We haven't tested it with a U on an f shell, and without a U another choice of orbitals often changes a share by 10 to 60% of itself, and typically moves a centre by 0.1 eV, or by 0.3 for an early metal's d and 0.7 for a metal's p."}, "notes": ["The DFT code projects the states on free atoms' orbitals, made orthogonal by Löwdin's method, and our own script averages over energy, so counts and shares are approximate.", "A shell's centre is the mean energy of the middle 80% of its filled states, over all its element's atoms, and its marks are the means around their 10% and 90% points. Its count includes its share of the bonds, so a formally empty shell has one too.", "What a shell has below the lowest energy that is counted, as in the 2s bands of N, O and F, is left out, so its count can be short.", "Energies are from the valence-band top, and states are counted down to −12 eV, or −17 for Cs 5p. A shell may have gaps between its marks, so its centre is a mean and needn't be a level. Weight in a distant band can pull a mark far out, and the centre too.", "The U lowers the filled states of the shell that it acts on and raises the empty ones, so these figures depend on its size.", "In reality the 5f states of Pu are much changed by spin–orbit coupling and by correlation, which are left out, so their figures are only a rough guide.", "The shares of the highest filled and the lowest empty state are means over any states that are degenerate with them. Those within 0.3 eV can differ, since a flatter band nearby can outweigh that state.", "The rest of the states lies in shells that aren't named, such as most elements' outer s, or in no orbital, as between the atoms. Most metals' empty p shells aren't projected on, so their neighbours' counts and shares take in part of that weight.", "The empty d shell of Sr is projected on for the shares, and not for the counts.", "The empty d shell of Cs isn't projected on, so the other atoms' shares take in part of that weight.", "The d shells of Sr and Pu are wide enough to take in part of the neighbours' states, so their weight in the filled states can be too high.", "These states are calculated without spin–orbit coupling, which would split Cs 5p.", "The remaining notes are on the crystal's structure and ground state.", "With spin–orbit coupling a gap in r²SCAN+U is usually too narrow, so it needn't be nearer the real one than the gap without.", "r²SCAN+U can choose the wrong magnetic order, or give one to a crystal that really has none.", "With a U, an order of the f orbitals can distort a crystal far more than it really does."], "caution": "The crystal's structure or ground state is in some doubt; see the notes after the results.", "values": {"filled_shells": {"Cs 5p": {"electrons_per_atom": 5.9, "centre_eV": -6.86, "lower_mark_eV": -7.2, "upper_mark_eV": -5.1}, "Pu 6d": {"electrons_per_atom": 1.7, "centre_eV": -3.63, "lower_mark_eV": -6.8, "upper_mark_eV": -2.3}, "Pu 5f": {"electrons_per_atom": 4.7, "centre_eV": -2.34, "lower_mark_eV": -3.4, "upper_mark_eV": -1.0}, "O 2p": {"electrons_per_atom": 4.7, "centre_eV": -2.33, "lower_mark_eV": -4.0, "upper_mark_eV": -0.9}}, "shares_within_0.3_eV_of_the_valence_band_top_percent": {"O 2p": 53, "Pu 5f": 41, "Pu 6d": 1, "Sr 4d": 1, "the rest": 3}, "shares_within_0.3_eV_of_the_conduction_band_bottom_percent": {"Pu 5f": 75, "O 2p": 20, "Pu 6d": 1, "Sr 4d": 1, "the rest": 3}, "shares_of_the_highest_filled_state_percent": {"O 2p": 56, "Pu 5f": 39, "Pu 6d": 1, "the rest": 3}, "shares_of_the_lowest_empty_state_percent": {"Pu 5f": 80, "O 2p": 14, "Sr 4d": 2, "Pu 6d": 1, "the rest": 2}, "other_spins_edge_below_the_valence_band_top_eV": 0.58, "other_spins_edge_above_the_conduction_band_bottom_eV": 0.02, "top_and_bottom_have_opposite_spins": false}, "structure": {"cell": {"a": 11.061, "b": 6.261, "c": 7.766, "beta": 90.85}, "sites": [["Cs", "2a", 0, 0, 0], ["Cs", "2a", 0.3309, 0, 0.6826], ["Cs", "2a", 0.6655, 0, 0.3408], ["Sr", "2a", 0.6691, 0, 0.8362], ["Pu", "2a", 0.3337, 0, 0.1846], ["Pu", "2a", 0.9924, 0, 0.5003], ["O", "2a", 0.1933, 0, 0.3268], ["O", "2a", 0.4728, 0, 0.0447], ["O", "2a", 0.8442, 0, 0.6493], ["O", "4b", 0.0703, 0.2178, 0.6447], ["O", "4b", 0.2592, 0.2226, 0.0358], ["O", "4b", 0.4178, 0.2568, 0.3415]], "relaxed_in": "r²SCAN+U (U = 1 eV on Pu)", "starting_structure": "a calculated one from the Alexandria database"}, "ground_state": {"method": "r²SCAN+U", "program": "dft", "energy_above_hull_meV_per_atom": 75, "magnetic_order": "ferrimagnetic"}, "notes_on_the_results": {"notes": ["The highest energy at which Cs 5p holds most of the states is −6.49 eV, and the next band begins 2.00 eV above that.", "The remaining notes are on the crystal's structure and ground state.", "The crystal's relaxation began in space group P-3m1 with 15 atoms in the primitive cell, and didn't keep that symmetry.", "The ground state's moments on plutonium are the spins alone, without the orbital moments that spin–orbit coupling brings. The real moments on plutonium, and their order, may be quite different, or they may vanish.", "The electrons with a U may settle in several states, and this is the lowest that a search found in this cell."]}, "run_times": {"this_property": ["r²SCAN+U single point with density of states, 2 runs (15 atoms, 100 k-points, 700-point k-mesh for the density of states, spin-polarised): 3.8 to 4.5 min each on 16 vCPUs (Intel Xeon).", "Of these, the runs added for the analysis of the shells (methods run: r²SCAN+U) used 73 vCPU-minutes.", "Of these, the runs added for the analysis of the band edges (methods run: r²SCAN+U) used 61 vCPU-minutes.", "A calculation may also rest on runs that weren't added for it."]}}